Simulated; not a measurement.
{"formula": "HfNb3C4", "space_group": "Pm-3m", "property": "Bader charges", "method": {"name": "r²SCAN, with Bader's analysis of the density", "program": "our DFT code", "known_error": "In our tests on over 100 crystals, our DFT code's and VASP's mean charges of an element differed by 0.01 e in the median, and by about 0.3 e at most, in perchlorates, where our DFT code's match a calculation with all the electrons."}, "notes": ["Sites are numbered by element in the order of the structure's list, and are given only where an element's atoms differ by 0.05 e or more.", "A Bader charge is not an oxidation state: in a salt it's usually smaller, and in an alloy it also counts how the atoms share the space.", "Our own script averages the atoms' charges, and gives any maximum of the density on a bond between two like atoms of a non-metal or metalloid to those atoms.", "Electrons between the atoms, as in an electride, count as an atom's unless the density has a maximum there.", "The values leave out spin–orbit coupling."], "structure": {"cell": {"a": 4.518}, "sites": [["Hf", "1a", 0, 0, 0], ["Nb", "3c", 0, 0.5, 0.5], ["C", "1b", 0.5, 0.5, 0.5], ["C", "3d", 0.5, 0, 0]], "relaxed_in": "r²SCAN", "starting_structure": "a calculated one from the Alexandria database"}, "values": {"mean_charges_e": {"Hf": 2.03, "Nb": 1.85, "C": -1.9}, "charges_of_unlike_sites_e": {"C1": -1.85, "C2": -1.92}, "mean_basin_volumes_Å3": {"Hf": 10.5, "Nb": 11.0, "C": 12.1}}, "ground_state": {"method": "r²SCAN", "program": "our DFT code", "energy_above_hull_meV_per_atom": 12, "magnetic_order": "none"}, "run_times": {"this_property": ["Our DFT code, r²SCAN single point with Bader charges (8 atoms, 11×11×11 k-mesh): 11 s on 4 vCPUs (AMD EPYC)."]}}